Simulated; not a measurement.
{"formula": "Bi2(SO4)3", "space_group": "R-3", "property": "Seebeck coefficient against doping and temperature", "of": {"carriers": "holes"}, "method": {"name": "Boltzmann equation at a constant relaxation time, on r²SCAN's bands with spin–orbit coupling", "program": "The DFT code and BoltzTraP2 26.3.1", "known_error": "In our only tests with gaps over 1 eV in r²SCAN, on three oxides and TiCoSb, whose gaps reach 2.2 eV, it fell short of all 14 measured coefficients, typically by a third. Our checks add no k-points between the lines that a note describes, so a value can occasionally be off by several times what they show, above all where many bands cross near an edge, as in a supercell."}, "notes": ["Each mass is that of one parabolic band with as many holes and the same conductivity or Seebeck coefficient.", "The values without an axis are for grains of all orientations side by side.", "While one sign of carrier conducts, the coefficient depends on how the relaxation time changes with energy, and not on its length. The second set of values has scattering in proportion to the density of states, which in doped crystals missed measurements by more, nearly always falling short, and sometimes had the wrong sign.", "Doping only moves the Fermi level in the static crystal's bands, which is crude at 10²¹ per cm³. Phonon drag and polarons are left out, and whether the crystal can be so doped or so heated isn't calculated.", "The remaining notes are on the crystal's structure and ground state.", "With spin–orbit coupling a gap in r²SCAN is usually too narrow, so it needn't be nearer the real one than the gap without."], "caution": "Some of these results are doubtful; see the notes after them.", "values": {"net_doping_per_cm3": [1e+18, 1e+19, 1e+20, 1e+21], "seebeck_coefficient_microvolt_per_K": {"300 K": [788, 589, 390, 185], "600 K": [815, 616, 418, 216], "900 K": [840, 641, 443, 243]}, "seebeck_coefficient_with_scattering_by_density_of_states_microvolt_per_K": {"300 K": [832, 634, 435, 233], "600 K": [866, 668, 469, 268], "900 K": [896, 698, 499, 300]}, "seebeck_coefficient_by_axis_microvolt_per_K": {"a": {"300 K": [789, 591, 392, 186], "600 K": [814, 616, 417, 215], "900 K": [839, 640, 442, 242]}, "c": {"300 K": [779, 580, 382, 180], "600 K": [818, 620, 421, 221], "900 K": [844, 646, 447, 247]}}, "conductivity_over_relaxation_time_1e18_per_ohm_m_s": {"300 K": [0.0023, 0.023, 0.23, 2.1], "600 K": [0.0018, 0.018, 0.17, 1.7], "900 K": [0.0015, 0.015, 0.15, 1.5]}, "conductivity_over_relaxation_time_by_axis_1e18_per_ohm_m_s": {"a": {"300 K": [0.0029, 0.029, 0.29, 2.8], "600 K": [0.0023, 0.023, 0.22, 2.1], "900 K": [0.002, 0.02, 0.19, 1.9]}, "c": {"300 K": [0.00097, 0.0097, 0.097, 0.89], "600 K": [0.00074, 0.0074, 0.074, 0.71], "900 K": [0.00066, 0.0066, 0.066, 0.64]}}, "fermi_level_below_the_valence_band_top_eV": {"300 K": [-0.2, -0.14, -0.08, -0.01], "600 K": [-0.42, -0.3, -0.18, -0.06], "900 K": [-0.65, -0.47, -0.3, -0.11]}, "conductivity_mass_in_electron_masses": {"300 K": [12, 12, 13, 13], "600 K": [16, 16, 16, 17], "900 K": [19, 19, 19, 19]}, "seebeck_mass_in_electron_masses": {"300 K": [9.8, 9.8, 9.6, 8.4], "600 K": [6.0, 6.0, 6.0, 5.5], "900 K": [4.9, 4.9, 4.8, 4.6]}, "highest_power_factor_over_relaxation_time_1e10_W_per_m_K2_s": {"300 K": 7.4, "600 K": 7.7, "900 K": 8.6}, "doping_at_that_power_factor_per_cm3": {"300 K": 9e+20, "600 K": 1e+21, "900 K": 1e+21}, "seebeck_coefficient_at_that_power_factor_microvolt_per_K": {"300 K": 196, "600 K": 216, "900 K": 243}, "gap_of_these_bands_eV": 3.77}, "structure": {"cell": {"a": 9.114, "c": 24.011}, "sites": [["Bi", "6c", 0, 0, 0.1417], ["Bi", "6c", 0, 0, 0.3501], ["S", "18f", 0.0068, 0.2849, 0.7489], ["O", "18f", 0.006, 0.787, 0.1949], ["O", "18f", 0.0263, 0.2213, 0.0848], ["O", "18f", 0.0662, 0.4971, 0.0619], ["O", "18f", 0.091, 0.2215, 0.7105]], "relaxed_in": "r²SCAN", "starting_structure": "a calculated one from the Alexandria database"}, "ground_state": {"method": "r²SCAN", "program": "dft", "energy_above_hull_meV_per_atom": 25, "magnetic_order": "none"}, "notes_on_the_results": {"notes": ["The holes are so heavy that they may hop rather than move in bands, which the calculation assumes.", "The bands have a gap of 3.77 eV, against a gap of 5.05 eV without spin–orbit coupling.", "Within 0.3 eV of their top, the valence bands have maxima at Γ (one valley, shared by 2 bands), at a point near k = (0.21, 0.38, 0.9) (2 valleys, 0.14 eV lower) and at a point near k = (0.29, 0.42, 0.44) (2 valleys, 0.18 eV lower). Here k is in the reciprocal axes of the conventional cell. Valleys with a barrier of under 15 meV between them count as one. Where two bands cross, the interpolation can make the crossing look like a valley.", "The sums count the calculated bands' states within 1.2 eV of the band edges, with BoltzTraP2's limit on the Fermi function's argument (fd._FD_XMAX) set to 60. For the second set, our script finds the mean squared velocity at each energy in bins of 0.005 meV, on up to eight randomly shifted k-meshes.", "BoltzTraP2 interpolated the bands from 114 k-points that symmetry leaves distinct, and misses further points near the edges by about 1 meV. The crystal's lattice planes lie up to 8.0 Å apart, so each k-point near a band edge was put on a line of 16 across the zone, at right angles to those planes. As a check, the sums were repeated with lines of half as many, and with a Fourier series that is smoother from one line to the next, each time with other random shifts. That changes the given tables of Seebeck coefficients and conductivities by 3% or less, with a coefficient's size taken as at least 86 μV/K and at most 500.", "The highest power factor is sought among the dopings of 10¹⁷ to 10²¹ per cm³ that give the coefficient the carriers' own sign, and leave the Fermi level within 0.5 eV of the gap. At 600 and 900 K it is still rising at one of those limits.", "The remaining notes are on the crystal's structure and ground state.", "The crystal lies 25 meV per atom above another structure of this formula, one from the Materials Project in space group C2/c.", "Without spin–orbit coupling, a wide gap in r²SCAN of an oxide of Bi is typically within about 10% of the measured edge of absorption."]}, "run_times": {"this_property": ["r²SCAN+SOC single point with band energies, 2 runs (34 atoms, 16 k-points): 26 s (bands at 14 k-points) and 3.0 min (bands at 53 k-points) on 16 vCPUs (Intel Xeon).", "r²SCAN+SOC single point with band energies (34 atoms, 16 k-points, bands at 77 k-points): 7.8 min on 16 vCPUs (Intel Xeon).", "BoltzTraP2, band interpolation and Boltzmann transport, 3 runs (34 atoms, 22 bands): from 15 s to 19 s (both of those: 114 irreducible k-points) on 4 vCPUs (AMD EPYC), summing to 50 s.", "BoltzTraP2, band interpolation and search for valleys (34 atoms, 22 bands, 43 irreducible k-points): 2 s on 4 vCPUs (AMD EPYC).", "Together these used 3.1 vCPU-hours."]}}